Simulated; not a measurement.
{"formula": "MoS1.273Te0.727", "space_group": "R3m", "property": "random alloy", "of": {"alloy": "Mo(S1-xTex)2", "x": 0.364}, "method": {"name": "r²SCAN+rVV10 on a special quasirandom cell of 99 atoms, at 0 K and without the entropy of mixing; the gap is HSE06's without spin–orbit coupling, self-consistent on one k-point, plus what a dense mesh adds in the end members, and with degenerate band edges averaged", "program": "The DFT code, and icet 4.0 for the arrangement", "known_error": "In our tests on 150 semiconductors to which it gave 1 to 4 eV, HSE06 missed the measured gap by 0.3 eV on average, and was up to about 1 eV too narrow in ionic ones; in 15 alloys, mostly of tetrahedral semiconductors, its bowing was 0.2 eV off on average."}, "notes": ["A point with no name holds a band edge of an end member, and in the alloy may lie on a valley's slope.", "The distances are means over each shared site's 3 nearest atoms.", "Te is spread evenly over 2 kinds of site, though real atoms may prefer one.", "The formation energy is relative to bcc Mo, orthorhombic S₈ and trigonal Te.", "Coordinates of k are in the reciprocal axes of the conventional cell."], "caution": "Some of these results are doubtful; see the notes after them.", "structure": {"cell": {"a": 3.292, "c": 20.658}, "sites": [["Mo", "3a", 0, 0, 0], [{"S": 0.636, "Te": 0.364}, "3a", 0, 0, 0.2536], [{"S": 0.636, "Te": 0.364}, "3a", 0, 0, 0.4132]], "relaxed_in": "r²SCAN+rVV10", "starting_structure": "one between the relaxed MoS2 and MoTe2, both begun in the structure of MoS2, which is a measured one from the Crystallography Open Database"}, "values": {"band_gap_eV": 1.49, "band_gap_with_spin_orbit_eV": 1.47, "gap_type": "indirect", "valence_top_at": "zone-boundary point k = (0, 0, 1.5)", "conduction_bottom_at": "near k = (0.33, 0.33, 0)", "least_direct_gap_eV": 1.78, "gaps_to_the_conduction_edge_at_other_points_eV": {"near k = (0.18, 0.18, 0)": 1.53, "near k = (0.34, 0.33, 0.5)": 1.54}, "bowing_at_this_x_eV": -0.44, "end_members_gaps_in_this_structure_eV": {"MoS2": 1.42, "MoTe2": 1.29}, "mixing_energy_meV_per_atom": 26.5, "interaction_parameter_eV_per_shared_site": 0.172, "formation_energy_eV_per_atom": -0.714, "density_g_per_cm3": 5.9, "volume_Å3_per_atom": 21.55, "volume_above_vegards_law_percent": 4.4, "mean_nearest_neighbour_distances_Å": {"Mo–S": 2.41, "Mo–Te": 2.71}}, "ground_state": {"method": "r²SCAN+rVV10", "program": "dft", "energy_above_hull_meV_per_atom": 28}, "notes_on_the_results": {"notes": ["The gap lies 0.1 eV above the line between the end members', and may be too wide by about as much, since so small a cell lacks the larger clusters that would narrow it. The bowing is in the same doubt.", "The gap with spin–orbit coupling is HSE06's, less the 0.02 eV that the coupling takes from r²SCAN+rVV10's gap in this cell.", "The structure is the supercell's average, in MoS2's symmetry, and the atoms lie up to 0.39 Å from its sites. A learned potential took the relaxation's first steps, and DFT finished it."]}, "run_times": {"this_property": ["r²SCAN+rVV10 single point, 4 runs (3 atoms): from 3 s (196 k-points, spin-polarised) to 16 s (264 k-points) on 4 vCPUs (AMD EPYC), summing to 32 s.", "r²SCAN+rVV10 relaxation, 4 runs (3 atoms): from 4 s (196 k-points, 8 steps) to 16 s (578 k-points, 6 steps) on 4 vCPUs (AMD EPYC), summing to 36 s.", "r²SCAN+rVV10 relaxation (99 atoms, 2×2×2 k-mesh, 6 steps): 2.7 min on 16 vCPUs (AMD EPYC).", "r²SCAN+rVV10 single point with band energies, 6 runs (3 atoms): from 3 s (196 k-points, bands at 38 k-points) to 16 s (338 k-points, bands at 157 k-points) on 4 vCPUs (AMD EPYC), summing to 40 s.", "r²SCAN+rVV10 single point with band energies (99 atoms, 1 k-point, bands at 13 k-points): 1.7 min on 16 vCPUs (AMD EPYC).", "The learned potential PET-MAD, first guess at the structure, which DFT may not use (3 atoms): 15 s on 4 vCPUs (AMD EPYC).", "The learned potential PET-MAD, relaxations of the shaken end members, with the choice of their supercell (99 atoms): 40 s on 4 vCPUs (AMD EPYC).", "HSE06 single point with band energies, 4 runs (3 atoms, bands at 6 k-points): from 8 s (33 k-points) to 22 s (256 k-points) on 16 vCPUs (AMD EPYC), summing to 60 s.", "icet and the learned potential PET-MAD, search for a special quasirandom structure, and its relaxation to start DFT from (99 atoms): 69 s on 4 vCPUs (AMD EPYC).", "r²SCAN+rVV10+SOC single point with band energies, 2 runs (3 atoms, 33 k-points, bands at 6 k-points): 8 to 13 s each on 4 vCPUs (AMD EPYC).", "r²SCAN+rVV10+SOC single point with band energies (99 atoms, 1 k-point, bands at 2 k-points): 2.5 min on 16 vCPUs (AMD EPYC).", "HSE06 single point with unfolded bands (99 atoms, 1 k-point, bands at 4 k-points): 25 min on 32 vCPUs (AMD EPYC).", "Together these used 16 vCPU-hours.", "Its runs, timed or not, include those on its pure end members."]}}